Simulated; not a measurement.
{"formula": "LaRh6Ga12", "space_group": "R-3m", "property": "orbital make-up of the electronic states", "method": {"name": "r²SCAN, with Löwdin's projections of the states", "program": "our DFT code", "known_error": "In our tests on 61 crystals, our DFT code and VASP agreed within 0.05 eV on a centre and 1 point on a share nine times in ten, but another choice of orbitals often changes a share by 10 to 60% of itself, and typically moves a centre by 0.1 eV, or by 0.3 for an early metal's d and 0.7 for a metal's p."}, "notes": ["Our DFT code projects the states on free atoms' orbitals, made orthogonal by Löwdin's method, and our own script averages over energy, so counts and shares are approximate.", "A shell's centre is the mean energy of the middle 80% of its filled states, over all its element's atoms, and its marks are the means around their 10% and 90% points. Its count includes its share of the bonds, so a formally empty shell has one too.", "Energies are from the Fermi level, and states are counted down to −12 eV, or −17 for La 5d, Ga 4s and Ga 4p. A shell may have gaps between its marks, so its centre is a mean and needn't be a level. Weight in a distant band can pull a mark far out, and the centre too.", "Densities of states are of both spins, and are converged to about 5%, except beside narrow peaks and in dips. Those at the Fermi level are averaged over about 0.1 eV, so beside a steep edge they take in its tail.", "The rest of the states lies in shells that aren't named, such as most elements' outer s, or in no orbital, as between the atoms. Most metals' empty p shells aren't projected on, so their neighbours' counts and shares take in part of that weight.", "The d shell of La is wide enough to take in part of the neighbours' states, so its weight in the filled states and at the Fermi level can be too high.", "The f shell of La is empty in the free atom, so its count is mixed in from other states, and its weight in the filled states and at the Fermi level depends much on the projection."], "values": {"filled_shells": {"La 5d": {"electrons_per_atom": 2.0, "centre_eV": -2.58, "lower_mark_eV": -7.2, "upper_mark_eV": -0.5}, "La 4f": {"electrons_per_atom": 0.2, "centre_eV": -1.31, "lower_mark_eV": -4.4, "upper_mark_eV": -0.2}, "Rh 4d": {"electrons_per_atom": 8.4, "centre_eV": -2.72, "lower_mark_eV": -4.9, "upper_mark_eV": -1.2}, "Ga 4s": {"electrons_per_atom": 1.0, "centre_eV": -6.78, "lower_mark_eV": -9.7, "upper_mark_eV": -2.6}, "Ga 4p": {"electrons_per_atom": 2.0, "centre_eV": -3.77, "lower_mark_eV": -8.2, "upper_mark_eV": -0.7}}, "states_at_the_fermi_level_per_eV_per_atom": 0.26, "mean_states_per_eV_per_atom_in_ranges_from_the_fermi_level": {"−1.5 to 0 eV": 0.54, "−0.3 to 0 eV": 0.27, "0 to 0.3 eV": 0.3, "0 to 1.5 eV": 0.49}, "shares_at_the_fermi_level_percent": {"Ga 4p": 47, "Rh 4d": 30, "Ga 4s": 8, "La 5d": 7, "La 4f": 3, "the rest": 5}, "states_at_the_fermi_level_per_eV_per_atom_of_its_element": {"La 5d": 0.35, "La 4f": 0.13, "Rh 4d": 0.25, "Ga 4s": 0.035, "Ga 4p": 0.19}}, "structure": {"cell": {"a": 11.319, "c": 8.556}, "sites": [["La", "3a", 0, 0, 0], ["Rh", "18h", 0.139, 0.861, 0.5875], ["Ga", "18g", 0.3838, 0, 0.5], ["Ga", "18h", 0.0923, 0.9077, 0.3176]], "relaxed_in": "r²SCAN", "starting_structure": "a calculated one from the Alexandria database"}, "ground_state": {"method": "r²SCAN", "program": "our DFT code", "energy_above_hull_meV_per_atom": 66, "magnetic_order": "none"}, "notes_on_the_results": {"notes": ["Within 1.5 eV of the Fermi level the density of states, per eV and atom and averaged over about 0.1 eV, is highest (1.30) at the upper end of that range. Within 1.5 eV of the Fermi level it is lowest (0.23) at +0.65 eV."]}, "run_times": {"this_property": ["Our DFT code, r²SCAN single point with density of states (19 atoms, 6×6×6 k-mesh, 10×10×10 k-mesh for the density of states): 84 s on 16 vCPUs (Intel Xeon)."]}}